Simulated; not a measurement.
{"formula": "Ni3As2", "space_group": "Ibam", "property": "relaxed structure and formation energy", "method": {"name": "r²SCAN", "program": "dft", "known_error": "On compounds other than oxides and halides in our tests, it missed measured formation enthalpies by 0.06 eV per atom and volumes by 1.6% on average. Its competing phases and elements may have used any of our builds. Put on one zero, their energies agreed within 0.13 meV per atom in nine of ten, but about one magnetic run in fifty ended in another state."}, "notes": ["A learned potential took the relaxation's first steps, and DFT finished it. No distortion of lower symmetry was looked for, except any that an order of spins or orbitals brings, so the crystal may be unstable against one.", "The hull is built from a list of measured and predicted phases of these elements, in the same method. Most of those were relaxed by a learned potential and then loosely by DFT, which in a few left the potential's cell as it was.", "In our tests the cohesive energies of 22 transition metals missed by 0.4 eV per atom on average, and a compound carries its elements' errors in proportion.", "The states at the Fermi level are averaged over about 0.1 eV.", "A label such as Ni1 counts that element's sites, in the structure's order.", "The formation energy is relative to ferromagnetic fcc Ni and black As (not its usual form)."], "values": {"formation_energy_eV_per_atom": -0.265, "energy_above_hull_meV_per_atom": 30, "cohesive_energy_eV_per_atom": 4.2, "band_gap_eV": 0.0, "states_at_fermi_level_per_eV_per_atom": 0.45, "unenhanced_sommerfeld_coefficient_mJ_per_K2_per_mol_of_atoms": 1.07, "density_g_per_cm3": 8.2, "volume_Å3_per_atom": 13.2, "magnetic_order": "none", "dimensions_of_bonding": 3, "is_polar": false, "nearest_neighbours_Å": {"Ni–As": 2.32}, "neighbours": {"Ni1": "4 As at 2.34 Å and 6 Ni (2 at 2.34 and 4 at 2.64 Å) [NiAs₄ tetrahedron, angles 104 to 120°]", "Ni2": "5 As at 2.32 to 2.58 Å and 5 Ni (1 at 2.59, 2 at 2.64 and 2 at 2.81 Å)", "As": "7 Ni at 2.32 to 2.58 Å"}, "lowest_mixture_of_other_formulas": [{"formula": "Ni11As8", "space_group": "P4_12_12", "share_of_atoms": 0.834, "formation_energy_eV_per_atom": -0.309, "structure_is_from": "the Materials Project"}, {"formula": "Ni12As5", "space_group": "I4/m", "share_of_atoms": 0.166, "formation_energy_eV_per_atom": -0.224, "structure_is_by_analogy": true}], "energy_above_that_mixture_meV_per_atom": 30}, "measured": ["Measured on Ni3As2 (tetragonal): density 7.86 g/cm³ (273 K)."], "structure": {"cell": {"a": 5.825, "b": 9.691, "c": 4.678}, "sites": [["Ni", "4a", 0, 0, 0.25], ["Ni", "8j", 0.1343, 0.3936, 0], ["As", "8j", 0.2428, 0.1492, 0]], "relaxed_in": "r²SCAN", "before_relaxation": {"source": "a calculated one from the Alexandria database", "space_group": "Ibam", "cell": {"a": 5.868, "b": 9.799, "c": 4.719}, "sites": [["Ni", "4a", 0, 0, 0.25], ["Ni", "8j", 0.1349, 0.3956, 0], ["As", "8j", 0.2419, 0.1513, 0]]}}, "notes_on_the_results": {"notes": ["Through its 4 As, Ni1 shares edges with 6 Ni, and corners with 12 Ni (Ni–As–Ni 116 to 123°). Through its 5 As, Ni2 shares edges with 9 Ni, and corners with 12 Ni (Ni–As–Ni 115 to 179°).", "An estimate puts this formula's other structure higher. It rests on a stored DFT result in the DFT code's r²SCAN. The nearest is in space group C2/m, and is estimated to lie about 50 meV per atom higher.", "The relaxed crystal is itself among the listed phases, one from Alexandria.", "No lower state came from starting with parallel spins."]}, "run_times": {"relaxation_and_ground_state": ["The learned potential PET-OMat, first guess at the structure, which DFT may not use (10 atoms): 13 s on 4 vCPUs (Intel Xeon).", "r²SCAN single point, 5 runs (10 atoms): from 8 s (240 k-points, light settings) to 55 s (784 k-points) on 4 vCPUs, summing to 1.9 min.", "r²SCAN relaxation, 2 runs (10 atoms): 26 s (300 k-points, 6 steps) and 67 s (784 k-points, 4 steps) on 4 vCPUs.", "r²SCAN single point with band energies (10 atoms, 320 k-points, bands at 270 k-points): 50 s on 4 vCPUs (Intel Xeon 6975P-C).", "Together these used 18 vCPU-minutes."]}}